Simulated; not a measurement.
{"step": "Al(N(CH3)2)2F* → Al(N(CH3)2)2* + F*", "face": "RhAl(110)", "about": "Part of a network of reactions for the thermal atomic layer deposition of RhAl on itself. The slab was cut from the crystal at rev-vdW-DF2's lattice (a = 2.990 Å), and is 6.4 Å thick, with its lowest 50% of atoms held and Al and Rh outermost. In rev-vdW-DF2 it had the lowest surface energy of 8 endings of 5 low-index faces that aren't polar, each in its smallest cell, at chemical potentials midway between those of the film's equilibria with its two neighbouring solids. In rev-vdW-DF2's tests of this slab with Cl, CO and an adatom, a finer k-mesh than the energies' moved an energy of adsorption by up to 0.04 eV (2.3%), a wider cell (where the site was the same) by 0.009 eV (0.5%), and more held layers by 0.06 eV (3.7%), where the percentages are of those energies' mean size.", "method": "Plane-wave PAW DFT in our DFT code. rev-vdW-DF2 made the structures and vibrations, from starts that learned potentials proposed, and r²SCAN+rVV10, optB88-vdW and RPBE are single points on those structures. optB88-vdW is close kin to rev-vdW-DF2, so their agreement shows little, and RPBE has no dispersion, so it binds large fragments too weakly. A star marks what is adsorbed. Each fragment is alone in its cell on a clean face, where a film that grows is crowded and rough. Energies are electronic, with no zero-point energy unless they say so. The slab is Al32Rh32, with its lowest 32 atoms held, in a cell of 1.01 nm² by 25 Å, with a dipole correction. Its k-mesh is 2×2 shifted for structures and 3×3 for energies, which are extrapolated from a Gaussian smearing of 0.2 eV. Each energy had a search for lower electronic states. rev-vdW-DF2's also tested for a magnet, and the other methods have spin only where it found one. Wavenumbers are with the slab held still, so by the reduced mass the stretch of a bond to one of its atoms is too low, by up to about half where that atom is much the lighter. Reactants and products are each at their lowest found, and apart, from runs that aren't among those timed here. Free molecules and solids were relaxed in rev-vdW-DF2 too, in cells and meshes of their own, and each method has one cutoff for them and the slab. Atoms count as bonded within 1.22 times the sum of their covalent radii plus 0.1 Å, and hollows of different stacking aren't told apart.", "search": "The learned potential PET-MAD began 18 scans and 40 guesses with the bonds half made, and refined the lowest, which it also tried at 24 other places. Another learned potential climbed from 32 copies of the lowest tops. DFT tried 5 of the lowest paths, and a lower one may exist. Moves between sites and conformers are taken to be faster than the step. One calculator jumped between all these structures, which is the likely cause of any warning on its trajectory's energy.", "known_errors": ["Against 15 barriers of small molecules on Ru, Rh, Ir and NiAl, derived from measurements (three are those of functionals that match molecular beams, one of them RPBE), the mean absolute error was 0.41 eV (46% of the mean size) in rev-vdW-DF2, 0.50 (55%) in r²SCAN+rVV10, 0.35 (39%) in optB88-vdW and 0.16 (18%) in RPBE. On average rev-vdW-DF2 put the 7 from the gas 0.56 eV (77%) too low, the 5 splittings on the surface 0.29 eV (31%) too low and the 3 recombinations 0.28 eV (22%) too high. In rev-vdW-DF2, 29 differences between them of over 0.2 eV (0.87 on average) were 58% off, and 86% had the right sign. So rev-vdW-DF2 missed our pass mark (0.2 eV and 25%, with differences under 50% off and 85% right in sign). RPBE met it. Trends between faces are barely tested. No measured case had a halogen, a precursor or a large ligand, or was on Mo or a silicide.", "In all 26 whole reactions that were checked against tabulated enthalpies (of metal halides, carbonyls and RuO₄), all four methods put the way from the gaseous precursor to the film too far uphill, by a mean 1.6 to 1.9 eV a molecule (47% to 57% of the mean size). Their spread doesn't show this error, and how it's shared among the steps is unknown.", "A random 162 steps were searched again on PET-MAD alone, about three times as hard and from another seed. In rev-vdW-DF2 its top was over 0.1 eV lower (about 14% of a typical barrier) in 24, and that much higher in 11. Only 10 of the lower ones were converged saddles that lead to the products, and those were at most 0.5 eV lower.", "As a test of the program alone, VASP made r²SCAN+rVV10 single points on the same structures for 1099 steps of smaller fragments without spin. Its barriers differed from our DFT code's by a mean 0.004 eV (0.6% of their mean size), and by at most 0.03."], "outcome": "The top is a saddle that was converged on DFT's forces, with a negative curvature along its mode. DFT relaxations from its two sides gave the structures before and after it. Those could stop at 0.05 eV/Å, so either may be a shelf and no true minimum.", "top_above_the_reactants_eV": {"rev-vdW-DF2": 0.96, "r²SCAN+rVV10": 0.97, "optB88-vdW": 1.0, "RPBE": 0.74, "range": "0.26 eV, 28% of their mean size (0.04 eV without RPBE)"}, "top_above_the_free_molecule_eV": {"rev-vdW-DF2": -1.79, "r²SCAN+rVV10": -1.99, "optB88-vdW": -1.89, "RPBE": -0.46, "range": "1.53 eV, 100% of their mean size (0.20 eV without RPBE)", "signs": "agree"}, "reaction_energy_eV": {"rev-vdW-DF2": 0.83, "r²SCAN+rVV10": 0.88, "optB88-vdW": 0.87, "RPBE": 0.73, "range": "0.15 eV, 18% of their mean size (0.05 eV without RPBE)", "signs": "agree"}, "rates": {"about": "By transition-state theory, at kT/h over the highest in free energy of the top and the two sides, with no tunnelling, diffusion or count of equivalent paths. Where two fragments meet, a constant is per site, and is to be multiplied by both coverages. The adsorbate's atoms vibrate harmonically on a rigid slab, with imaginary modes and those under 50 cm⁻¹ raised to that, which understates the entropy of what is loosely bound.", "°C": [200, 300, 400], "forward": {"rev-vdW-DF2_zero_point_change_to_the_top_eV": -0.04, "rev-vdW-DF2_prefactor_over_the_top_at_300_°C_per_s": "5.2e+13", "log10_rate_constant_per_s": {"rev-vdW-DF2": [3.9, 5.7, 6.9], "r²SCAN+rVV10": [3.8, 5.6, 6.8], "optB88-vdW": [3.4, 5.3, 6.6], "RPBE": [6.2, 7.6, 8.5], "range": [2.8, 2.3, 1.9], "range_without_RPBE": [0.5, 0.4, 0.3]}}, "backward": {"rev-vdW-DF2_zero_point_change_to_the_top_eV": -0.01, "rev-vdW-DF2_prefactor_over_the_top_at_300_°C_per_s": "4.8e+12", "log10_rate_constant_per_s": {"rev-vdW-DF2": [11.3, 11.6, 11.8], "r²SCAN+rVV10": [11.8, 11.9, 12.1], "optB88-vdW": [11.3, 11.6, 11.8], "RPBE": [12.6, 12.6, 12.6], "range": [1.3, 1.0, 0.8], "range_without_RPBE": [0.5, 0.3, 0.3]}}, "from_the_gas": {"about": "Of an ideal gas that is trapped at every collision, and then either leaves or takes this step, on 15 sites a nm².", "collisions_per_site_and_s_at_10_Pa": [7000.0, 6300.0, 5800.0], "log10_chance_per_collision": {"rev-vdW-DF2": [0.0, 0.0, 0.0], "r²SCAN+rVV10": [0.0, 0.0, 0.0], "optB88-vdW": [0.0, 0.0, 0.0], "RPBE": [-1.5, -2.2, -2.6], "range": [1.5, 2.2, 2.6], "range_without_RPBE": [0.0, 0.0, 0.0]}}}, "in_rev-vdW-DF2": {"apart": {"Al(N(CH3)2)2F*": "Al to 2 Al and 1 Rh; N to 1 Al (×2)", "Al(N(CH3)2)2*": "Al to 2 Al and 2 Rh; N to 1 Al (×2)", "F*": "F to 1 Al"}, "along_the_path": {"before": {"eV_against_the_top_on_the_structures_mesh": -0.61, "parting_Al1–F20_Å": 1.84, "bonded": "Al to 2 Al and 1 Rh; N to 1 Al; F to 1 Al"}, "top": {"eV_against_the_top_on_the_structures_mesh": 0.0, "parting_Al1–F20_Å": 3.48, "bonded": "Al to 1 Al and 2 Rh; N to 1 Al; F to 1 Al"}, "after": {"eV_against_the_top_on_the_structures_mesh": -0.05, "parting_Al1–F20_Å": 4.55, "bonded": "Al to 2 Al and 2 Rh; N to 1 Al; F to 1 Al"}}, "at_the_top": {"bonds_to_the_slab_Å": {"Al1–Rh(s)": [2.41, 3.07], "Al1–Al(s)": [2.76], "N15–Al(s)": [2.08], "F20–Al(s)": [1.73]}, "own_bonds_Å": {"Al1–N6": 1.8, "C2–N6": 1.45, "N6–C7": 1.45, "Al1–N15": 1.95, "C11–N15": 1.48, "N15–C16": 1.48}, "bader_charge_e": -0.45, "bader_charges_e": {"Al1": 2.07, "C2": 0.36, "N6": -1.4, "C7": 0.34, "C11": 0.28, "N15": -1.49, "C16": 0.28, "F20": -0.89}, "work_function_eV": {"clean": 5.05, "with_it": 4.42}, "d_band_centre_of_the_bonded_atoms_when_clean_eV": -1.61, "largest_move_of_a_slab_atom_Å": 0.35, "wavenumbers_cm-1": "16i 54 59 73 75 82 117 156 176 177 191 198 223 229 249 265 279 299 365 387 447 505 512 634 884 967 1017 1046 1072 1076 1088 1118 1134 1149 1209 1248 1383 1391 1410 1412 1417 1423 1427 1435 1444 1449 1454 1464 2857 2867 2877 2890 2899 2900 2943 2949 2953 2968 3024 3040", "structure_Å": "Al1 0.00 0.00 2.09; C2 0.34 -0.35 4.93; H3 0.22 -1.33 5.44; H4 1.03 0.26 5.54; H5 -0.63 0.15 4.92; N6 0.85 -0.53 3.58; C7 2.18 -1.13 3.59; H8 2.16 -2.14 4.05; H9 2.58 -1.23 2.58; H10 2.89 -0.51 4.18; C11 -2.32 1.66 3.10; H12 -1.77 2.54 2.74; H13 -3.40 1.81 2.93; H14 -2.16 1.56 4.19; N15 -1.87 0.43 2.39; C16 -2.62 -0.72 2.97; H17 -2.26 -1.67 2.54; H18 -2.48 -0.76 4.06; H19 -3.70 -0.63 2.75; F20 -0.09 3.47 1.90; Al(s) -2.04 0.61 0.33; Rh(s) 0.64 0.59 -0.17; Rh(s) -1.05 -1.81 -0.16; Al(s) -0.19 3.00 0.24"}}, "notes": ["No barrier was sought between the gas and its adsorbed state."], "run_times": ["a search for a fragment's poses with the learned potential PET-MAD (84 atoms): 286 s on 16 vCPUs (Intel Xeon).", "a search for a step's saddles with the learned potential PET-MAD (84 atoms): 881 s on 16 vCPUs (Intel Xeon).", "rev-vdW-DF2 search for a saddle and its ends in our DFT code, with the learned potential PET-MAD choosing the steps, 2 runs (84 atoms): 556 to 2,482 s each on 16 vCPUs (AMD EPYC, Intel Xeon).", "rev-vdW-DF2 relaxation of a slab in our DFT code (64 atoms): 21 s on 16 vCPUs (AMD EPYC).", "rev-vdW-DF2 single point on a slab in our DFT code, with a search for lower electronic states, 3 runs (64 to 84 atoms): 12 to 212 s each on 16 vCPUs (AMD EPYC).", "r²SCAN+rVV10 single point on a slab in our DFT code, with a search for lower electronic states, 2 runs (64 to 84 atoms): 72 to 182 s each on 16 vCPUs (AMD EPYC, Intel Xeon).", "optB88-vdW single point on a slab in our DFT code, with a search for lower electronic states, 2 runs (64 to 84 atoms): 21 to 51 s each on 16 vCPUs (AMD EPYC, Intel Xeon).", "RPBE single point on a slab in our DFT code, with a search for lower electronic states, 2 runs (64 to 84 atoms): 18 to 27 s each on 16 vCPUs (AMD EPYC).", "searches for saddles and their ends with a learned potential, and not DFT (84 atoms): 9 s on one shared H100.", "rev-vdW-DF2 force constants of an adsorbate by finite differences in our DFT code, 4 runs (84 atoms): 291 to 698 s each on 16 vCPUs (AMD EPYC, Intel Xeon)."]}